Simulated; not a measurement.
{"formula": "CaPt4Tl", "space_group": "F-43m", "property": "Bader charges", "method": {"name": "r²SCAN, with Bader's analysis of the density", "program": "our DFT code", "known_error": "In our tests on over 100 crystals, our DFT code's and VASP's mean charges of an element differed by 0.01 e in the median, and by about 0.3 e at most, in perchlorates, where our DFT code's match a calculation with all the electrons."}, "notes": ["A Bader charge is not an oxidation state: in a salt it's usually smaller, and in an alloy it also counts how the atoms share the space.", "Our own script averages the atoms' charges, and gives any maximum of the density on a bond between two like atoms of a non-metal or metalloid to those atoms.", "Electrons between the atoms, as in an electride, count as an atom's unless the density has a maximum there.", "The values leave out spin–orbit coupling."], "values": {"mean_charges_e": {"Ca": 1.45, "Pt": -0.48, "Tl": 0.46}, "mean_basin_volumes_Å3": {"Ca": 12.4, "Pt": 19.6, "Tl": 20.7}}, "structure": {"cell": {"a": 7.639}, "sites": [["Ca", "4a", 0, 0, 0], ["Pt", "16e", 0.6247, 0.6247, 0.6247], ["Tl", "4c", 0.25, 0.25, 0.25]], "relaxed_in": "r²SCAN", "starting_structure": "a calculated one, made by putting other elements into a structure from the Materials Project or the Crystallography Open Database and relaxing it with the learned potential PET-OMat"}, "ground_state": {"method": "r²SCAN", "program": "our DFT code", "energy_above_hull_meV_per_atom": 0, "magnetic_order": "none"}, "run_times": {"this_property": ["Our DFT code, r²SCAN single point with Bader charges (6 atoms, 9×9×9 k-mesh): 17 s on 4 vCPUs (Intel Xeon)."]}}